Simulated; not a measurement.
{"formula": "SrRh4As12", "space_group": "Im-3", "property": "relaxed structure and formation energy", "method": {"name": "r²SCAN", "program": "dft", "known_error": "On compounds other than oxides and halides in our tests, it missed measured formation enthalpies by 0.06 eV per atom and volumes by 1.6% on average. Its competing phases and elements may have used any of our builds. Put on one zero, their energies agreed within 0.13 meV per atom in nine of ten, but about one magnetic run in fifty ended in another state."}, "notes": ["A learned potential took the relaxation's first steps, and DFT finished it. No distortion of lower symmetry was looked for, except any that an order of spins or orbitals brings, so the crystal may be unstable against one.", "The hull is built from a list of measured and predicted phases of these elements, in the same method. Most of those were relaxed by a learned potential and then loosely by DFT, which in a few left the potential's cell as it was.", "In our tests the cohesive energies of 22 transition metals missed by 0.4 eV per atom on average, and a compound carries its elements' errors in proportion.", "The states at the Fermi level are averaged over about 0.1 eV.", "The formation energy is relative to fcc Sr (ferromagnetic in r²SCAN, unlike the real metal; the moments lower that metal by about 8 meV per Sr atom), fcc Rh and black As (not its usual form).", "Our list of phases has no other structure of this formula, so none was compared."], "values": {"formation_energy_eV_per_atom": -0.554, "energy_above_hull_meV_per_atom": 47, "cohesive_energy_eV_per_atom": 3.97, "band_gap_eV": 0.0, "states_at_fermi_level_per_eV_per_atom": 0.54, "unenhanced_sommerfeld_coefficient_mJ_per_K2_per_mol_of_atoms": 1.27, "density_g_per_cm3": 7.29, "volume_Å3_per_atom": 18.74, "magnetic_order": "none", "dimensions_of_bonding": 3, "is_polar": false, "nearest_neighbours_Å": {"Rh–As": 2.48, "Sr–As": 3.27}, "neighbours": {"Sr": "12 As at 3.27 Å [distorted SrAs₁₂ icosahedron]", "Rh": "6 As at 2.48 Å [RhAs₆ octahedron, angles 83 to 97°]", "As": "2 Rh at 2.48 Å, 2 As at 2.54 and 2.58 Å and 1 Sr at 3.27 Å"}, "shortest_distances_of_other_pairs_Å": {"Sr–Rh": 3.73}, "lowest_mixture_of_other_formulas": [{"formula": "RhAs3", "space_group": "Im-3", "share_of_atoms": 0.627, "formation_energy_eV_per_atom": -0.493, "structure_is_from": "the Materials Project"}, {"formula": "RhAs2", "space_group": "P2_1/c", "share_of_atoms": 0.235, "formation_energy_eV_per_atom": -0.568, "structure_is_from": "the Materials Project"}, {"formula": "Sr3As4", "space_group": "Fdd2", "share_of_atoms": 0.137, "formation_energy_eV_per_atom": -1.151, "structure_is_from": "the Materials Project"}], "energy_above_that_mixture_meV_per_atom": 47}, "structure": {"cell": {"a": 8.604}, "sites": [["Sr", "2a", 0, 0, 0], ["Rh", "8c", 0.25, 0.25, 0.25], ["As", "24g", 0, 0.1478, 0.3503]], "relaxed_in": "r²SCAN", "before_relaxation": {"source": "a calculated one from the Alexandria database", "space_group": "Im-3", "cell": {"a": 8.679}, "sites": [["Sr", "2a", 0, 0, 0], ["Rh", "8c", 0.25, 0.25, 0.25], ["As", "24g", 0, 0.1487, 0.3503]]}}, "notes_on_the_results": {"notes": ["Through its 12 As, Sr shares faces with 8 Rh. Through its 6 As, Rh shares faces with 2 Sr, and corners with 6 Rh (Rh–As–Rh 120°).", "The relaxed crystal is itself among the listed phases, one from Alexandria.", "No lower state came from starting with parallel or opposed spins."]}, "run_times": {"relaxation_and_ground_state": ["The learned potential PET-MAD, first guess at the structure, which DFT may not use (17 atoms): 17 s on 4 vCPUs (AMD EPYC).", "r²SCAN single point, 6 runs (17 atoms): from 6 s (5×5×5 k-mesh, light settings) to 16 s (256 k-points) on 4 vCPUs (AMD EPYC), summing to 64 s.", "r²SCAN single point, 3 runs (spin-polarised, light settings): from 10 s (17 atoms, 5×5×5 k-mesh) to 23 s (34 atoms, 54 k-points) on 16 vCPUs, summing to 48 s.", "r²SCAN relaxation (17 atoms, 5×5×5 k-mesh, 5 steps): 8 s on 16 vCPUs (AMD EPYC).", "r²SCAN single point with band energies (17 atoms, 6×6×6 k-mesh, bands at 59 k-points): 18 s on 16 vCPUs (AMD EPYC).", "Together these used 25 vCPU-minutes."]}}